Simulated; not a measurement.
{"material": "amorphous SiO₂/largely crystalline HfO₂ with an oxide layer of 75% Ga and 25% Al", "family": "dipole layers between amorphous silica and largely crystalline hafnia", "design": {"dopant": "Al", "codopant": "Ga", "share": 75}, "added_cations_1e14_per_cm2": {"Al": 1.81, "Ga": 5.44}, "method": "Learned potentials made this structure. NEP89 quenched the two films, and PET-MAD relaxed them, and then, with every mass set to 25 u, melted the middle of the stack at 5000 K, held it at 3200 K for 4.5 ps, cooled it to 1400 K in 9 ps and then to 100 K, and relaxed it. r²SCAN at 500 eV (PAW, Γ point, dipole correction) then relaxed it for up to 12 steps, towards 0.12 eV/Å. Atoms tagged 0 stayed where the potentials put them, and those tagged 2 moved as one body. The undoped stacks' and crystalline oxides' values were calculated beforehand in the DFT code, with the same PAW files. A threshold shift is the vacuum step of a blank, which is the same stack with a layer of HfO₂, less this stack's.", "check_against_measurements": "This method missed its check: for six elements, differences between mean shifts were 0.32 V off, where 0.25 was allowed and predicting no change gives 0.44. That supports a large change's direction, and not its size. The other quantities are unchecked. Measured with Al alone, in other stacks: +40 mV for each 10¹⁴/cm² (Suarez-Segovia et al., IEEE Electron Device Letters), and +0.12 V for 0.56 nm of its oxide (Zheng et al., IEEE Transactions on Electron Devices, 2022). No measured shift was compared for Ga.", "limits": "There is no silicon channel, gate metal or fixed charge, and the layer was put at the interface by hand. The potentials have no explicit long-range electrostatics. PET-MAD's energies favour large dipoles more than r²SCAN's do, so it probably exaggerates differences between layers. The slab's free faces can set its gap. The melt's height is fixed by an assumed volume for each oxide, which the added thickness mostly repeats.", "note": "This is one small glass. Its step scatters from glass to glass by 0.6 to 1.2 V, depending on the layer, so only the mean of many is a prediction. A state's shares are as the DFT code divides it among the atoms, and another division would give other shares.", "zero_of_the_shifts": "The blank only adds HfO₂ to HfO₂, which should shift nothing, yet its vacuum step lies 0.26 ± 0.05 V from that of the stack with no layer, for an unknown cause. So the zero of these shifts is unsure by about that much, and those from the blank were mostly more negative than the measured ones.", "threshold_shift_of_all_cells_V": {"mean": 0.098, "standard_error": 0.073, "cells": 128, "mean_from_the_stack_with_no_layer": 0.363}, "r2SCAN": {"vacuum_step_hafnia_less_silica_eV": 0.311, "slab_gap_eV": 3.288, "highest_filled_state_shares": {"O": 0.95, "Si": 0.0, "Hf": 0.04, "Ga": 0.0, "Al": 0.0}, "lowest_empty_state_shares": {"O": 0.59, "Si": 0.1, "Hf": 0.01, "Ga": 0.29, "Al": 0.01}, "threshold_shift_V": -1.729, "largest_force_left_eV_per_angstrom": 0.082, "dopants": {"Al": {"effective_coordination_number": 3.92, "oxygen_bond_angstrom": 1.765, "share_of_its_oxygens_on_Si": 0.5, "share_of_its_oxygens_on_Hf": 0.25}, "Ga": {"effective_coordination_number": 4.09, "oxygen_bond_angstrom": 1.873, "share_of_its_oxygens_on_Si": 0.61, "share_of_its_oxygens_on_Hf": 0.22}}, "Si_O_Si_bridges": 41, "oxygens_on_one_Si": 14, "O_O_bonds": 0}, "structure_from_the_learned_potentials": {"cell_angstrom": [10.5, 10.5, 29.0], "elements": "O O O O O O Si O O O O O Si Si O O Si O O Si O O Si Si O O O Si O Si Si O O O O O Si O O O Si O O Si Si Si O Si Si Si Si Si O O Si Si O O O O O Si O O Si O O O O O O O Hf O Hf Hf O Hf Hf Hf O Hf O O O O O O O Hf Hf O Hf Hf O O O O Hf O O O Hf O O O O Hf O O O O O Hf O O O Hf Hf Hf O Hf O O O Hf Hf O O O O O O O O O O Hf Hf O O O Hf O O O Ga O O O Ga O O O O Ga Ga O Al O Ga O Ga Al", "tags": "11011101000011110100001111110101011001101010001011111001111110011000000121112121222212212121211121221121211211122111211112222122112212222121112211111111111111111111", "positions_angstrom": [[6.36, 3.705, 11.166], [2.823, 0.336, 13.619], [5.738, 10.232, 6.468], [5.897, 7.11, 13.651], [3.732, 3.252, 12.283], [1.608, 4.312, 19.797], [6.43, 6.566, 7.696], [1.12, 3.828, 12.876], [1.25, 0.537, 7.581], [0.655, 1.933, 5.46], [3.642, 8.702, 6.906], [6.142, 5.999, 9.218], [2.601, 3.639, 13.421], [4.982, 6.618, 10.16], [10.039, 1.38, 9.291], [6.429, 1.225, 13.823], [0.728, 7.141, 8.097], [2.266, 1.887, 9.607], [9.621, 7.134, 5.55], [8.644, 1.46, 8.435], [10.139, 5.967, 7.854], [3.02, 0.403, 5.788], [4.988, 4.181, 11.91], [7.63, 1.29, 12.76], [9.976, 8.146, 11.389], [6.944, 1.156, 11.263], [8.205, 6.027, 11.806], [1.98, 6.535, 14.012], [0.461, 9.756, 5.355], [5.904, 8.231, 12.53], [0.999, 1.764, 8.617], [5.801, 4.534, 13.335], [2.16, 6.698, 7.444], [1.148, 7.38, 9.707], [4.966, 2.262, 9.73], [4.944, 6.432, 6.981], [1.363, 0.512, 5.964], [7.614, 2.514, 9.145], [4.837, 9.43, 13.005], [7.773, 0.113, 8.209], [3.744, 1.195, 9.692], [8.379, 9.39, 6.038], [6.881, 1.745, 18.008], [7.14, 9.61, 7.096], [4.124, 10.233, 6.845], [3.674, 7.267, 7.617], [4.855, 6.106, 16.157], [10.28, 2.947, 6.445], [1.088, 7.852, 11.279], [8.69, 7.519, 12.162], [3.347, 9.999, 12.342], [6.493, 2.327, 10.267], [0.834, 6.117, 15.049], [0.056, 8.493, 7.501], [9.87, 8.713, 6.049], [2.982, 1.126, 15.068], [8.799, 0.248, 12.982], [2.174, 9.04, 11.695], [4.395, 5.437, 11.102], [2.99, 7.595, 14.685], [8.393, 6.802, 16.303], [9.252, 5.818, 6.498], [8.962, 2.128, 6.983], [5.304, 7.832, 11.12], [0.092, 0.635, 15.446], [9.746, 4.379, 5.854], [3.961, 7.389, 9.212], [6.796, 8.162, 7.759], [7.65, 5.815, 6.903], [4.055, 0.388, 8.339], [0.745, 3.134, 7.761], [3.828, 0.365, 11.068], [5.169, 6.722, 22.115], [8.669, 1.782, 19.936], [5.098, 0.592, 18.228], [8.684, 5.825, 18.257], [5.169, 2.838, 23.588], [6.955, 8.507, 19.553], [3.419, 4.134, 23.218], [1.7, 0.544, 18.366], [1.669, 2.839, 23.59], [6.92, 9.386, 23.216], [10.419, 0.356, 21.83], [6.919, 2.885, 21.634], [7.441, 8.585, 12.12], [5.172, 8.091, 23.586], [5.169, 0.031, 23.64], [3.439, 1.871, 18.037], [3.417, 2.884, 21.633], [1.585, 5.766, 18.375], [3.419, 9.385, 23.216], [3.398, 9.868, 17.994], [6.917, 4.135, 23.218], [10.378, 3.204, 19.521], [3.196, 7.272, 17.777], [9.169, 0.77, 16.198], [3.419, 0.357, 21.826], [0.026, 1.864, 18.099], [8.667, 6.721, 22.116], [10.423, 8.135, 21.629], [7.082, 9.729, 17.748], [1.705, 9.554, 19.843], [10.42, 9.382, 23.217], [1.727, 1.773, 20.012], [3.42, 5.607, 21.829], [8.986, 4.737, 14.2], [5.148, 1.717, 19.952], [1.669, 6.721, 22.114], [5.224, 9.575, 19.654], [8.594, 7.018, 19.923], [0.057, 9.67, 14.781], [8.67, 8.09, 23.587], [8.669, 0.032, 23.645], [6.947, 3.144, 19.474], [3.098, 5.217, 13.873], [8.675, 9.577, 19.714], [10.42, 2.882, 21.636], [8.749, 0.574, 18.17], [10.44, 8.494, 19.514], [3.392, 3.199, 19.531], [9.146, 7.676, 13.73], [5.17, 1.472, 22.115], [3.42, 8.134, 21.631], [1.669, 5.28, 23.641], [5.169, 5.281, 23.643], [5.181, 5.674, 18.284], [1.669, 1.471, 22.118], [8.67, 2.84, 23.591], [6.922, 4.652, 17.952], [8.65, 4.31, 19.722], [8.666, 5.281, 23.644], [6.918, 5.607, 21.828], [1.756, 7.001, 19.974], [6.923, 8.136, 21.63], [1.669, 8.089, 23.585], [6.922, 0.359, 21.828], [1.67, 0.03, 23.643], [3.418, 8.457, 19.505], [10.418, 4.135, 23.22], [4.425, 0.775, 15.731], [5.035, 6.97, 19.918], [6.706, 7.202, 18.019], [8.671, 1.472, 22.119], [10.417, 5.607, 21.83], [10.385, 4.651, 17.915], [2.893, 2.715, 14.704], [7.693, 4.592, 12.822], [7.392, 9.337, 14.954], [5.223, 8.792, 15.99], [10.467, 7.097, 18.099], [4.919, 5.798, 14.413], [0.019, 9.87, 18.014], [1.458, 6.786, 12.484], [5.184, 4.23, 19.738], [0.239, 1.89, 14.468], [7.024, 8.258, 16.45], [5.748, 10.305, 14.806], [8.399, 2.82, 12.727], [3.9, 7.684, 16.2], [3.352, 4.707, 18.047], [10.047, 3.274, 13.665], [1.71, 0.702, 16.079], [9.532, 6.345, 14.987], [8.955, 9.476, 14.155]]}, "structure_after_r2SCAN": {"cell_angstrom": [10.5, 10.5, 29.0], "elements": "O O O O O O Si O O O O O Si Si O O Si O O Si O O Si Si O O O Si O Si Si O O O O O Si O O O Si O O Si Si Si O Si Si Si Si Si O O Si Si O O O O O Si O O Si O O O O O O O Hf O Hf Hf O Hf Hf Hf O Hf O O O O O O O Hf Hf O Hf Hf O O O O Hf O O O Hf O O O O Hf O O O O O Hf O O O Hf Hf Hf O Hf O O O Hf Hf O O O O O O O O O O Hf Hf O O O Hf O O O Ga O O O Ga O O O O Ga Ga O Al O Ga O Ga Al", "tags": "11011101000011110100001111110101011001101010001011111001111110011000000121112121222212212121211121221121211211122111211112222122112212222121112211111111111111111111", "positions_angstrom": [[6.346, 3.771, 11.138], [2.819, 0.415, 13.61], [5.738, 10.232, 6.468], [5.877, 7.18, 13.565], [3.743, 3.352, 12.262], [1.532, 4.64, 19.775], [6.43, 6.566, 7.696], [1.127, 3.954, 12.837], [1.25, 0.537, 7.581], [0.655, 1.933, 5.46], [3.642, 8.702, 6.906], [6.142, 5.999, 9.218], [2.604, 3.759, 13.386], [5.021, 6.684, 10.166], [10.041, 1.371, 9.283], [6.444, 1.348, 13.828], [0.728, 7.141, 8.097], [2.276, 1.92, 9.578], [9.621, 7.134, 5.55], [8.644, 1.46, 8.435], [10.139, 5.967, 7.854], [3.02, 0.403, 5.788], [5.021, 4.267, 11.936], [7.642, 1.385, 12.759], [9.983, 8.2, 11.359], [6.928, 1.227, 11.276], [8.211, 6.096, 11.812], [1.981, 6.631, 13.989], [0.461, 9.756, 5.355], [5.921, 8.334, 12.481], [0.999, 1.764, 8.617], [5.833, 4.604, 13.358], [2.16, 6.698, 7.444], [1.146, 7.406, 9.692], [4.978, 2.289, 9.689], [4.944, 6.432, 6.981], [1.363, 0.512, 5.964], [7.626, 2.525, 9.142], [4.835, 9.508, 12.945], [7.773, 0.113, 8.209], [3.754, 1.23, 9.676], [8.379, 9.39, 6.038], [6.811, 2.028, 17.97], [7.14, 9.61, 7.096], [4.124, 10.233, 6.845], [3.674, 7.267, 7.617], [4.819, 6.292, 16.128], [10.28, 2.947, 6.445], [1.092, 7.903, 11.263], [8.705, 7.59, 12.161], [3.339, 10.064, 12.339], [6.489, 2.384, 10.263], [0.845, 6.216, 15.039], [0.056, 8.493, 7.501], [9.87, 8.713, 6.049], [2.956, 1.25, 15.041], [8.8, 0.326, 12.946], [2.174, 9.096, 11.677], [4.444, 5.558, 11.169], [2.966, 7.736, 14.616], [8.348, 6.953, 16.258], [9.252, 5.818, 6.498], [8.962, 2.128, 6.983], [5.404, 7.953, 11.024], [0.066, 0.774, 15.42], [9.746, 4.379, 5.854], [3.961, 7.389, 9.212], [6.796, 8.162, 7.759], [7.65, 5.815, 6.903], [4.055, 0.388, 8.339], [0.745, 3.134, 7.761], [3.809, 0.426, 11.057], [5.096, 7.074, 22.088], [8.6, 2.109, 19.887], [5.022, 0.91, 18.207], [8.62, 6.108, 18.262], [5.096, 3.19, 23.561], [6.898, 8.82, 19.525], [3.346, 4.486, 23.191], [1.632, 0.843, 18.354], [1.596, 3.191, 23.564], [6.847, 9.738, 23.189], [10.346, 0.708, 21.803], [6.846, 3.237, 21.607], [7.474, 8.671, 12.125], [5.098, 8.443, 23.559], [5.096, 0.383, 23.613], [3.367, 2.175, 17.998], [3.344, 3.236, 21.606], [1.521, 6.066, 18.354], [3.346, 9.737, 23.189], [3.338, 10.167, 17.975], [6.844, 4.487, 23.191], [10.314, 3.508, 19.487], [3.177, 7.552, 17.728], [9.148, 1.047, 16.136], [3.346, 0.709, 21.8], [-0.038, 2.158, 18.058], [8.594, 7.073, 22.089], [10.35, 8.487, 21.603], [7.04, 9.989, 17.663], [1.638, 9.876, 19.814], [10.346, 9.734, 23.19], [1.653, 2.107, 19.975], [3.347, 5.959, 21.802], [9.02, 4.828, 14.213], [5.075, 2.053, 19.912], [1.596, 7.073, 22.087], [5.178, 9.901, 19.613], [8.529, 7.354, 19.899], [0.008, 9.77, 14.848], [8.596, 8.442, 23.56], [8.596, 0.384, 23.618], [6.877, 3.444, 19.448], [3.109, 5.324, 13.859], [8.604, 9.913, 19.669], [10.347, 3.234, 21.609], [8.684, 0.878, 18.125], [10.372, 8.803, 19.483], [3.318, 3.512, 19.504], [9.183, 7.768, 13.716], [5.097, 1.824, 22.089], [3.347, 8.486, 21.604], [1.596, 5.632, 23.614], [5.096, 5.633, 23.616], [5.114, 5.963, 18.292], [1.596, 1.823, 22.091], [8.597, 3.192, 23.564], [6.848, 4.926, 17.942], [8.588, 4.627, 19.709], [8.592, 5.633, 23.617], [6.845, 5.959, 21.802], [1.697, 7.335, 19.925], [6.85, 8.488, 21.604], [1.596, 8.441, 23.558], [6.848, 0.711, 21.801], [1.597, 0.382, 23.617], [3.36, 8.77, 19.475], [10.345, 4.487, 23.193], [4.403, 0.943, 15.71], [4.978, 7.309, 19.884], [6.677, 7.464, 18.002], [8.598, 1.824, 22.092], [10.344, 5.959, 21.803], [10.322, 4.941, 17.876], [2.876, 2.835, 14.666], [7.717, 4.678, 12.86], [7.393, 9.463, 14.913], [5.2, 8.952, 15.913], [10.391, 7.394, 18.073], [4.938, 5.902, 14.41], [-0.044, 10.161, 17.972], [1.461, 6.834, 12.452], [5.114, 4.555, 19.735], [0.273, 1.919, 14.307], [7.007, 8.463, 16.438], [5.751, 10.457, 14.824], [8.403, 2.914, 12.706], [3.868, 7.862, 16.134], [3.287, 5.002, 18.032], [10.069, 3.368, 13.641], [1.68, 0.872, 16.051], [9.54, 6.45, 15.013], [8.954, 9.564, 14.13]]}, "run_times": ["melt and quench of 2 cells with the learned potential PET-MAD, 64 runs (164 atoms): 2,758 to 4,999 s each on 4 vCPUs (AMD EPYC, Intel Xeon).", "r²SCAN relaxation, 128 runs (164 atoms): 114 to 558 s each on 16 vCPUs (AMD EPYC, Intel Xeon).", "HSE06 single point, 4 runs (164 atoms): 427 to 525 s each on 16 vCPUs (AMD EPYC)."]}